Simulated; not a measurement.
{"what": "The passage of one Sn atom through graphene with a single C vacancy.", "series": ["Metals through graphene with a single C vacancy (the metal changes)", "Sn through openings in graphene (the opening changes)"], "method": "Plane-wave PAW DFT in our DFT code, with a smooth cutoff about 390 eV, Gaussian smearing of 0.05 eV, a dipole correction and a search for lower electronic states at each minimum and top. Structures, and every value that names no other method, are from r²SCAN+rVV10 on a shifted 2×2 k-mesh, at its own lattice constant. The values of HSE06+rVV10, rev-vdW-DF2, RPBE are single points at those structures, and not their own minima or saddles. HSE06's rVV10 has our DFT code's own fitted damping. RPBE has no dispersion. Each value under energies includes the change that r²SCAN+rVV10 gave on a shifted 4×4 k-mesh. The periodic cell is neutral, with one guest, and the sheet free-standing, with no substrate, metal film or field. Energies are static, with no zero-point or thermal terms, and with collinear spin and no spin–orbit coupling.", "search": "The learned potential PET-MAD-S 1.6 proposed the structures: it dropped the atom on up to ten spots of each face (or of one, where they're alike) and put it at 16 random places in the sheet, all within 2.3 Å of the defect's middle, and relaxed 15 ways through, of which 1 had its minima relaxed in DFT. The minima and tops given here were then relaxed in r²SCAN+rVV10, with every atom free and the cell fixed, the tops by a climbing elastic band. The atom was also dropped into the widest channel in r²SCAN+rVV10 itself. The path is the lowest over all those hops, which may be joined through copies by symmetry. Hops that looked far lower than the highest weren't climbed. No path was tried on which the atom stays behind in place of one of the sheet's, so a lower route may exist.", "lab_check": "The barriers are unchecked, as we found no measured one for a metal's passage through a known opening. Against related measurements, mostly on supported sheets or bulk crystals, r²SCAN+rVV10 missed two of our marks. Taking a top under the free atom's energy plus 0.3 eV as passable, it gave 4 of 5 reported outcomes (3 of them inferred with DFT's help), but not the only one that was blocked, Au at bilayer silica. For K on graphene it gave a binding 46% (0.46 eV) stronger, and a height just over 7% lower, than those on graphite, against marks of 25% and 7%. It met our marks on 6 bond lengths in graphene's holes (1.2% off on average; 4 are EXAFS fits of N-doped carbon powders) and on adatoms' sites and magnetism (5 of 6 right, but not Co's site).", "known_errors": "The search can miss a lower path or minimum. A second one, with other random starts and twice the effort, moved 5 of 58 random cases' barriers by over 0.1 eV: one down by 0.4 eV (53%), and four up by 8 to 14%. Another learned potential led DFT to a barrier over 0.1 eV lower in 2 of 27 (by 4 to 5%), and to such a deeper minimum in 1 of 28 (by 7% of its binding). Cells about twice as large moved 10 barriers by 0.05 eV on average (1.5% of their mean, but 45% of the smallest), and their binding energies by up to 7%, though the cases that depend most on the k-mesh weren't among them. In 4 cases VASP, on the same structures, differed by up to 0.02 eV in the barrier (at most 8%) and up to 0.13 eV in the binding energy (29% of that one).", "definitions": "A minimum counts if the guest has pulled none of the sheet's atoms from its place and lies within 3.1 Å of the defect's axis, or else only where no other was found. A landing is the lowest such one that an atom dropped from that side relaxed into, which can lie within the sheet, or at which the proposed paths stopped at over 0.5 Å from the middle on that side, if the way from there has the same top. A barrier is the path's top over that landing, so it leaves out the energy to get away again afterwards. The binding energy is the free atom's and the empty sheet's, less that of the deepest minimum that counts, which needn't lie on the path. A height is over the sheet's middle plane, as that lies about the atom. The solid metal is β-Sn.", "empty_sheet": {"cell": "C71", "unstrained_lattice_constant_A": 2.455, "faces_are_alike": true, "widest_straight_channel_radius_to_the_nuclei_A": 1.4, "buckling_A": 0.01, "cell_moment_muB": {"r²SCAN+rVV10": 2.0, "HSE06+rVV10": 2.0, "rev-vdW-DF2": 1.86, "RPBE": 1.96}, "work_function_of_the_upper_face_eV": 4.51, "about": "This is the lowest form that was found from starts near the plain cut. One whose atoms have hopped to other sites could be lower.", "largest_move_as_the_opening_relaxed_A": 0.2}, "free_atom_moment_muB": {"r²SCAN+rVV10": 2.0, "HSE06+rVV10": 2.0, "rev-vdW-DF2": 2.0, "RPBE": 2.0}, "energies": {"barrier_from_above_eV": {"r²SCAN+rVV10": 4.48, "HSE06+rVV10": 4.13, "rev-vdW-DF2": 4.59, "RPBE": 4.8}, "binding_energy_eV": {"r²SCAN+rVV10": 4.62, "HSE06+rVV10": 4.82, "rev-vdW-DF2": 4.66, "RPBE": 3.97}, "top_over_the_free_atom_eV": {"r²SCAN+rVV10": -0.14, "HSE06+rVV10": -0.69, "rev-vdW-DF2": -0.08, "RPBE": 0.83}, "deepest_minimum_over_the_solid_metal_eV": {"r²SCAN+rVV10": -1.23}, "top_over_the_solid_metal_eV": {"r²SCAN+rVV10": 3.25}, "deepest_minimum_over_an_adatom_on_the_perfect_sheet_eV": {"r²SCAN+rVV10": -4.16, "HSE06+rVV10": -4.36, "rev-vdW-DF2": -4.19, "RPBE": -4.0}, "top_over_an_adatom_on_the_perfect_sheet_eV": {"r²SCAN+rVV10": 0.32, "HSE06+rVV10": -0.23, "rev-vdW-DF2": 0.39, "RPBE": 0.8}}, "agreement": {"barrier_from_above": "The 4 functionals span 0.67 eV (15% of r²SCAN+rVV10's value), and agree on the sign.", "binding_energy": "The 4 functionals span 0.85 eV (18% of r²SCAN+rVV10's value), and agree on the sign.", "top_over_the_free_atom": "The 4 functionals span 1.52 eV (1086% of r²SCAN+rVV10's value), and differ in sign."}, "rates": {"about": "log₁₀ of the passages a second of an atom at the upper landing, by Arrhenius's law with an assumed, and not calculated, attempt frequency of 10¹³ per second. It leaves out getting away on the far side, and the atom's leaving by easier ways.", "at_100_C": {"r²SCAN+rVV10": -47.5, "HSE06+rVV10": -42.8, "rev-vdW-DF2": -49.0, "RPBE": -51.8, "spread_in_decades": 9.0}, "at_400_C": {"r²SCAN+rVV10": -20.5, "HSE06+rVV10": -17.9, "rev-vdW-DF2": -21.4, "RPBE": -22.9, "spread_in_decades": 5.0}}, "landing_from_above": {"height_A": 1.68, "nearest_neighbours_A": {"C": [2.12, 2.12, 2.12]}, "guest_hirshfeld_moment_muB": 0.0, "guest_bader_charge_e": 1.01, "largest_move_of_a_sheet_atom_A": 0.87, "cell_moment_muB": {"r²SCAN+rVV10": 0.0, "HSE06+rVV10": 0.0, "rev-vdW-DF2": 0.0, "RPBE": 0.0}, "work_function_of_the_upper_face_eV": 4.48}, "top_of_the_path": {"height_A": -0.09, "nearest_neighbours_A": {"C": [1.89, 1.89, 1.89]}, "guest_hirshfeld_moment_muB": 0.0, "guest_bader_charge_e": 1.62, "largest_move_of_a_sheet_atom_A": 0.91, "cell_moment_muB": {"r²SCAN+rVV10": 0.0, "HSE06+rVV10": 0.0, "rev-vdW-DF2": 0.0, "RPBE": 0.0}, "work_function_of_the_upper_face_eV": 4.25, "energy_of_bending_the_sheet_alone_eV": 3.59}, "path": {"about": "From above to below, in r²SCAN+rVV10, without the finer mesh. Energies count from the landing from above, and the images' include the smearing's entropy.", "steps": [{"minimum_eV": 0.0, "height_A": 1.68, "nearest_neighbours_A": {"C": [2.12, 2.12, 2.12]}}, {"hop": "climbed", "top_eV": 4.46, "images_height_A": [1.68, 1.65, 1.34, -0.09, -1.48, -1.64, -1.68], "images_eV": [0.0, 0.2, 1.41, 4.46, 1.44, 0.39, 0.0], "images_cell_moment_muB": [0, 0, 0, 0, 0, 0, 0]}, {"minimum_eV": 0.0, "height_A": -1.68, "nearest_neighbours_A": {"C": [2.12, 2.12, 2.12]}}], "crosses_this_far_from_the_axis_A": 0.0}, "structures": {"about": "Cartesian positions in Å, from r²SCAN+rVV10, of the guest and of 24 of the sheet's atoms about its way.", "cell": [[14.728, 0.0, 0.0], [-7.364, 12.755, 0.0], [0.0, 0.0, 14.0]], "empty": ["C 1.19 -0.51 0.00", "C -1.14 1.99 0.00", "C 0.15 1.29 0.00", "C -1.18 3.46 0.00", "C 1.15 -1.98 0.00", "C 2.40 -2.75 0.00", "C 2.46 0.05 0.00", "C 3.68 -0.68 0.00", "C 1.28 2.10 0.00", "C 2.53 1.46 0.00", "C 0.02 4.21 0.00", "C 1.25 3.53 0.00", "C 3.66 -2.09 0.00", "C 3.73 2.15 0.00", "C -3.73 -0.74 0.00", "C -3.72 -2.15 0.00", "C -2.50 -2.86 0.00", "C -2.50 -0.04 0.00", "C -1.37 -0.79 0.00", "C -3.65 2.10 0.00", "C -2.43 1.38 0.00", "C 0.00 -4.21 0.00", "C -1.28 -2.15 0.00", "C -0.02 -2.79 0.00"], "landing_from_above": ["Sn 0.00 0.00 2.16", "C 1.40 -0.81 0.78", "C -1.23 2.19 0.43", "C 0.00 1.62 0.79", "C -1.23 3.56 0.08", "C 1.28 -2.16 0.43", "C 2.47 -2.85 0.07", "C 2.51 -0.03 0.43", "C 3.70 -0.71 0.07", "C 1.23 2.19 0.43", "C 2.47 1.43 0.38", "C 0.00 4.26 -0.01", "C 1.23 3.56 0.08", "C 3.69 -2.13 -0.02", "C 3.67 2.12 0.10", "C -3.70 -0.71 0.07", "C -3.69 -2.13 -0.02", "C -2.47 -2.85 0.07", "C -2.51 -0.03 0.43", "C -1.40 -0.81 0.79", "C -3.67 2.12 0.10", "C -2.47 1.42 0.38", "C 0.00 -4.24 0.11", "C -1.28 -2.16 0.43", "C 0.00 -2.85 0.38"], "top_of_the_path": ["Sn -0.01 0.01 0.09", "C 1.46 -0.84 -0.73", "C -1.23 2.25 0.74", "C 0.09 1.76 0.78", "C -1.24 3.63 0.43", "C 1.27 -2.20 -0.44", "C 2.49 -2.89 -0.34", "C 2.54 0.00 -0.44", "C 3.75 -0.71 -0.34", "C 1.28 2.25 0.23", "C 2.46 1.44 -0.15", "C 0.01 4.30 0.20", "C 1.26 3.64 0.08", "C 3.71 -2.14 -0.34", "C 3.69 2.14 -0.18", "C -3.76 -0.73 0.42", "C -3.72 -2.15 0.20", "C -2.52 -2.91 0.08", "C -2.57 -0.06 0.74", "C -1.48 -0.96 0.78", "C -3.68 2.12 0.50", "C -2.46 1.42 0.75", "C -0.01 -4.26 -0.19", "C -1.31 -2.23 0.22", "C -0.01 -2.85 -0.15"]}, "run_times": ["relaxation with r²SCAN+rVV10 in our DFT code (2 atoms): 4 s on 8 vCPUs (AMD EPYC).", "starting structures, relaxed by the learned potential PET-MAD-S 1.6 (71 atoms): 60 s on 4 vCPUs (AMD EPYC).", "r²SCAN+rVV10 relaxations in our DFT code, with searches for lower electronic states, 17 runs (71 to 72 atoms): 128 to 320 s each on 16 vCPUs (AMD EPYC, Intel Xeon).", "a search for resting places and paths, by the learned potential PET-MAD-S 1.6 (72 atoms): 982 s on 8 vCPUs (AMD EPYC).", "r²SCAN+rVV10 climbing elastic band in our DFT code, with a search for lower electronic states at its top (72 atoms): 314 s on 16 vCPUs (AMD EPYC).", "single points in our DFT code, with searches for lower electronic states, by r²SCAN+rVV10, rev-vdW-DF2, RPBE, 4 runs (1 to 72 atoms): 168 to 510 s each on 16 vCPUs (AMD EPYC).", "HSE06+rVV10 single point in our DFT code, started from r²SCAN+rVV10's, with searches for lower electronic states, 3 runs (71 to 72 atoms): 18 to 27 s each on one H200.", "single points in our DFT code, with searches for lower electronic states, by r²SCAN+rVV10 (71 atoms): 123 s on 16 vCPUs (AMD EPYC).", "HSE06+rVV10 single point in our DFT code, started from r²SCAN+rVV10's, with searches for lower electronic states (1 atoms): 22 s on one H100.", "r²SCAN+rVV10 relaxation of the solid metal in our DFT code (2 atoms): 16 s on 8 vCPUs (AMD EPYC)."]}